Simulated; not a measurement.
{"formula": "Ba4Sr3Au", "space_group": "P4/mmm", "property": "magnetic ground state among collinear orders", "method": {"name": "r²SCAN", "program": "dft", "known_error": "On metals with no moment on V to Ni or in an f shell in our tests, it told rightly whether a magnet has a net moment or is an antiferromagnet in 4 of 7, gave moments to 7 of 18 that have no magnetic order, and made weak magnets' moments several times too large. Its competing phases and elements may have used any of our builds. Put on one zero, their energies agreed within 0.13 meV per atom in nine of ten, but about one magnetic run in fifty ended in another state."}, "notes": ["The moments are spins alone, and a site's is that within a sphere whose radius is about 0.4 of its atom's shortest bond.", "A label such as Ba1 counts that element's sites, in the structure's order.", "The values with spin–orbit coupling rest on a further run, with no atom moved and the spins started along c. All the others leave it out.", "r²SCAN can give a metal moments that are too large, or that the real one lacks, and can choose the wrong order."], "caution": "Some of these results are doubtful; see the notes after them.", "structure": {"cell": {"a": 4.15, "c": 24.647}, "sites": [["Ba", "2g", 0, 0, 0.1403], ["Ba", "2g", 0, 0, 0.4245], ["Sr", "1c", 0.5, 0.5, 0], ["Sr", "2h", 0.5, 0.5, 0.2795], ["Au", "1d", 0.5, 0.5, 0.5]], "relaxed_in": "r²SCAN", "starting_structure": "a calculated one from the Alexandria database"}, "values": {"magnetic_order": "ferromagnetic", "kind_of_order_is_decided_in_this_method": false, "net_moment_μB_per_formula_unit": 0.58, "magnetisation_T": 0.016, "site_moments_μB": {"Ba1": 0.08, "Ba2": 0.03}, "spin_polarisation_at_fermi_level_percent": -2, "with_spin_orbit": {"net_spin_moment_μB_per_formula_unit": 0.73}, "without_it_on_the_same_k_points": {"net_spin_moment_μB_per_formula_unit": 0.74}}, "ground_state": {"method": "r²SCAN", "program": "dft", "energy_above_hull_meV_per_atom": 36}, "notes_on_the_results": {"notes": ["By their coarse meshes of k-points, the list's energies can be several meV off.", "The polarisation is averaged over about 0.1 eV, and is negative since it favours the minority spin.", "The magnetic order is undecided, since a rougher run with opposed spins, which are slight within the atomic spheres, ended near or below parallel spins and wasn't followed up. The values are for the lowest of the other states.", "No state is clearly lower than this one, of those found from eight collinear starts. The list's distances and energies, per magnetic atom, are from rougher runs with fewer k-points, on the structure relaxed from parallel spins. With the two compared states relaxed and with the full k-points, the best other state lies 103 meV per magnetic atom higher. Most of the moment lies outside the spheres of the atoms that count as magnetic, so these energies aren't couplings between those atoms' spins. One rougher run, whose opposed spins are slight within the atomic spheres, ended 2.8 meV per magnetic atom above parallel spins, and isn't counted among the other states. So parallel spins may lead by less or not at all. The atoms that count as magnetic here are half of the Ba."]}}